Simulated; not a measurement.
{"material": "amorphous Mg₀.₇Ba₀.₃O₁ on GaN", "family": "amorphous insulators on GaN and silicon carbide", "design": {"channel": "GaN", "host": "Mg", "guest": "Ba", "share": 0.3, "nitrogen": 0}, "what": "one periodic stack of amorphous Mg₀.₇Ba₀.₃O₁ and GaN(0001), with two interfaces", "formula": "Ba18Ga120Mg42H18N120O69", "method": "Quenched from the melt with the learned potential PET-MAD, and partly relaxed in r²SCAN with the channel's inner planes held. The barriers use this stack's line-up, HSE06 edges for the channel, and dielectric-dependent PBE0 edges for the vibrating glass. The channel is two mirrored halves, whose backs are capped with hydrogen and face each other across a gap.", "check_against_measurements": {"summary": "Barriers for holes were compared with 18 photoemission values from three groups, mostly of simple oxides on GaN. A change of insulator within one group's values was 0.63 eV off, against 1.03 eV for predicting no change, but among the metal oxides alone it was hardly better than predicting no change. Barriers for electrons failed the same check (1.6 eV off, no better than no change), and oxynitrides, the interface's own dipole and the other properties are unchecked.", "properties": {"barrier for holes": {"bar": "missed, with an error in a change of 0.63 eV, where 0.5 was allowed and predicting no change gives 1.03", "least_change_taken_as_resolved": "0.65 eV"}}, "failed": {"barrier for electrons": "an error in a change of 1.63 eV, against a bar of 0.50 and 1.60 for predicting no change"}}, "known_limit": "Against 12 measured cases on GaN and SiC, ten of this method's conduction edges were within about 0.8 eV, as often high as low. MgO's was about 3 eV too low, and that of an oxide of Al and Ti 1.5 eV too high. So a change in the barrier for electrons between insulators was no better than predicting none.", "caveats": ["By our own rule, a cell is partly crystallised if its cations' strongest Bragg peak is over half a perfect crystal's. Glassy ones have 0.15 to 0.4 of it, and some lie between.", "The hybrid's gaps of these glasses can miss those of real films by about 2 eV either way. Silica's is 9.9 eV against a measured 8.9 (Afanas'ev and Stesmans, 2000), and MgO's barriers on GaN are 2.3 eV for holes and 0.1 for electrons, against a measured 1.2 and 2.8 (Supardan and colleagues, 2019)."], "why_null": "On GaN, this method put the conduction edge about 3 eV too low for MgO, and 1.5 eV too high for an oxide of Al and Ti, so it gives no barrier for electrons for insulators like those.", "against_photoemission": "This very pair wasn't compared. In the check's MgO on GaN, the insulator's conduction edge over the channel's valence edge is 2.91 eV below one group's measured value, and the barrier for holes is 1.12 eV above one group's measured value. This design may miss by another amount.", "quench_ps": 13.8, "partly_crystallised": false, "strongest_bragg_peak_of_the_cations": 0.245, "barriers_ev": {"electrons": null, "holes": 0.166}, "r2scan_gap_at_one_k_point_ev": 1.572, "largest_force_left_ev_angstrom": 0.043, "structure_from_learned_potential": {"lattice_angstrom": [[9.567, 5.524, 0.0], [-9.567, 5.524, 0.0], [0.0, 0.0, 49.496]], "sites_fractional": [["Ga", 0.0069, 0.5004, 0.5661], ["Ga", 0.173, 0.8365, 0.5671], ["Ga", 0.0063, 0.0046, 0.5672], ["Ga", 0.1679, 0.3362, 0.5681], ["Ga", 0.3451, 0.6735, 0.5675], ["Ga", 0.3339, 0.1697, 0.5664], ["Ga", 0.5044, 0.5016, 0.5592], ["Ga", 0.6756, 0.8343, 0.5672], ["Ga", 0.5026, 0.004, 0.566], ["Ga", 0.6728, 0.3322, 0.5659], ["Ga", 0.8457, 0.6684, 0.5676], ["Ga", 0.8344, 0.1656, 0.5668], ["N", 0.175, 0.6697, 0.5543], ["N", 0.3357, 0.0039, 0.5535], ["N", 0.1702, 0.1721, 0.5536], ["N", 0.3372, 0.5029, 0.5541], ["N", 0.5099, 0.838, 0.5539], ["N", 0.5048, 0.3345, 0.5536], ["N", 0.6754, 0.667, 0.5543], ["N", 0.8379, 0.0001, 0.5538], ["N", 0.6696, 0.1668, 0.5528], ["N", 0.8388, 0.501, 0.5537], ["N", 0.0058, 0.8363, 0.554], ["N", 0.002, 0.3325, 0.5535], ["Ga", 0.1676, 0.6673, 0.5146], ["Ga", 0.3333, 0.0, 0.5143], ["Ga", 0.1666, 0.1673, 0.5145], ["Ga", 0.3311, 0.5, 0.5138], ["Ga", 0.5013, 0.8341, 0.5146], ["Ga", 0.5004, 0.3312, 0.5134], ["Ga", 0.6701, 0.6692, 0.5137], ["Ga", 0.8343, 0.0005, 0.5145], ["Ga", 0.6673, 0.1662, 0.514], ["Ga", 0.8343, 0.5003, 0.5144], ["Ga", 0.0012, 0.8343, 0.5146], ["Ga", 0.9998, 0.3328, 0.5144], ["N", 0.0, 0.5, 0.5015], ["N", 0.1667, 0.8333, 0.5015], ["N", 0.0, 0.0, 0.5015], ["N", 0.1667, 0.3333, 0.5015], ["N", 0.3333, 0.6667, 0.5015], ["N", 0.3333, 0.1667, 0.5015], ["N", 0.5, 0.5, 0.5015], ["N", 0.6667, 0.8333, 0.5015], ["N", 0.5, 0.0, 0.5015], ["N", 0.6667, 0.3333, 0.5015], ["N", 0.8333, 0.6667, 0.5015], ["N", 0.8333, 0.1667, 0.5015], ["Ga", 0.0, 0.5, 0.4619], ["Ga", 0.1667, 0.8333, 0.4619], ["Ga", 0.0, 0.0, 0.4619], ["Ga", 0.1667, 0.3333, 0.4619], ["Ga", 0.3333, 0.6667, 0.4619], ["Ga", 0.3333, 0.1667, 0.4619], ["Ga", 0.5, 0.5, 0.4619], ["Ga", 0.6667, 0.8333, 0.4619], ["Ga", 0.5, 0.0, 0.4619], ["Ga", 0.6667, 0.3333, 0.4619], ["Ga", 0.8333, 0.6667, 0.4619], ["Ga", 0.8333, 0.1667, 0.4619], ["N", 0.1667, 0.6667, 0.449], ["N", 0.3333, 1.0, 0.449], ["N", 0.1667, 0.1667, 0.449], ["N", 0.3333, 0.5, 0.449], ["N", 0.5, 0.8333, 0.449], ["N", 0.5, 0.3333, 0.449], ["N", 0.6667, 0.6667, 0.449], ["N", 0.8333, 1.0, 0.449], ["N", 0.6667, 0.1667, 0.449], ["N", 0.8333, 0.5, 0.449], ["N", 0.0, 0.8333, 0.449], ["N", 1.0, 0.3333, 0.449], ["Ga", 0.1667, 0.6667, 0.4094], ["Ga", 0.3333, 1.0, 0.4094], ["Ga", 0.1667, 0.1667, 0.4094], ["Ga", 0.3333, 0.5, 0.4094], ["Ga", 0.5, 0.8333, 0.4094], ["Ga", 0.5, 0.3333, 0.4094], ["Ga", 0.6667, 0.6667, 0.4094], ["Ga", 0.8333, 1.0, 0.4094], ["Ga", 0.6667, 0.1667, 0.4094], ["Ga", 0.8333, 0.5, 0.4094], ["Ga", 0.0, 0.8333, 0.4094], ["Ga", 1.0, 0.3333, 0.4094], ["N", 0.0, 0.5, 0.3965], ["N", 0.1667, 0.8333, 0.3965], ["N", 0.0, 0.0, 0.3965], ["N", 0.1667, 0.3333, 0.3965], ["N", 0.3333, 0.6667, 0.3965], ["N", 0.3333, 0.1667, 0.3965], ["N", 0.5, 0.5, 0.3965], ["N", 0.6667, 0.8333, 0.3965], ["N", 0.5, 0.0, 0.3965], ["N", 0.6667, 0.3333, 0.3965], ["N", 0.8333, 0.6667, 0.3965], ["N", 0.8333, 0.1667, 0.3965], ["Ga", 0.0, 0.5, 0.357], ["Ga", 0.1667, 0.8333, 0.357], ["Ga", 0.0, 0.0, 0.357], ["Ga", 0.1667, 0.3333, 0.357], ["Ga", 0.3333, 0.6667, 0.357], ["Ga", 0.3333, 0.1667, 0.357], ["Ga", 0.5, 0.5, 0.357], ["Ga", 0.6667, 0.8333, 0.357], ["Ga", 0.5, 0.0, 0.357], ["Ga", 0.6667, 0.3333, 0.357], ["Ga", 0.8333, 0.6667, 0.357], ["Ga", 0.8333, 0.1667, 0.357], ["N", 0.1667, 0.6667, 0.344], ["N", 0.3333, 1.0, 0.344], ["N", 0.1667, 0.1667, 0.344], ["N", 0.3333, 0.5, 0.344], ["N", 0.5, 0.8333, 0.344], ["N", 0.5, 0.3333, 0.344], ["N", 0.6667, 0.6667, 0.344], ["N", 0.8333, 1.0, 0.344], ["N", 0.6667, 0.1667, 0.344], ["N", 0.8333, 0.5, 0.344], ["N", 0.0, 0.8333, 0.344], ["N", 1.0, 0.3333, 0.344], ["H", 0.3333, 1.0, 0.3234], ["H", 0.1667, 0.1667, 0.3234], ["H", 0.3333, 0.5, 0.3234], ["H", 0.5, 0.8333, 0.3234], ["H", 0.6667, 0.6667, 0.3234], ["H", 0.6667, 0.1667, 0.3234], ["H", 0.8333, 0.5, 0.3234], ["H", 0.0, 0.8333, 0.3234], ["H", 1.0, 0.3333, 0.3234], ["Ga", 0.9955, 0.4974, 0.9999], ["Ga", 0.1619, 0.8305, 0.9993], ["Ga", 0.9924, 0.9973, 0.9985], ["Ga", 0.1571, 0.3336, 0.9993], ["Ga", 0.335, 0.6669, 0.9996], ["Ga", 0.3213, 0.1648, 0.9957], ["Ga", 0.492, 0.4997, 0.9972], ["Ga", 0.668, 0.8312, 0.9983], ["Ga", 0.4918, 0.9978, 0.0106], ["Ga", 0.6622, 0.3319, 0.0095], ["Ga", 0.832, 0.6652, 0.9992], ["Ga", 0.8223, 0.16, 0.0005], ["N", 0.1655, 0.6652, 0.0126], ["N", 0.3268, 0.0032, 0.0128], ["N", 0.1607, 0.167, 0.0119], ["N", 0.3284, 0.497, 0.0129], ["N", 0.5011, 0.8344, 0.0134], ["N", 0.4921, 0.3298, 0.011], ["N", 0.6611, 0.6611, 0.0121], ["N", 0.8276, 0.9974, 0.0132], ["N", 0.6595, 0.1644, 0.016], ["N", 0.8303, 0.4981, 0.014], ["N", 0.9966, 0.8317, 0.0133], ["N", 0.9902, 0.3289, 0.0133], ["Ga", 0.167, 0.6668, 0.052], ["Ga", 0.3285, 0.0006, 0.0532], ["Ga", 0.1648, 0.1665, 0.0514], ["Ga", 0.3324, 0.499, 0.052], ["Ga", 0.5007, 0.8299, 0.0534], ["Ga", 0.4951, 0.333, 0.0525], ["Ga", 0.6661, 0.6656, 0.0515], ["Ga", 0.8332, 0.9991, 0.0522], ["Ga", 0.6687, 0.1667, 0.0554], ["Ga", 0.8364, 0.5032, 0.0536], ["Ga", 0.9994, 0.8336, 0.0521], ["Ga", 0.9997, 0.3331, 0.0523], ["N", 0.0, 0.5, 0.0654], ["N", 0.1667, 0.8333, 0.0654], ["N", 0.0, 0.0, 0.0654], ["N", 0.1667, 0.3333, 0.0654], ["N", 0.3333, 0.6667, 0.0654], ["N", 0.3333, 0.1667, 0.0654], ["N", 0.5, 0.5, 0.0654], ["N", 0.6667, 0.8333, 0.0654], ["N", 0.5, 0.0, 0.0654], ["N", 0.6667, 0.3333, 0.0654], ["N", 0.8333, 0.6667, 0.0654], ["N", 0.8333, 0.1667, 0.0654], ["Ga", 0.0, 0.5, 0.1049], ["Ga", 0.1667, 0.8333, 0.1049], ["Ga", 0.0, 0.0, 0.1049], ["Ga", 0.1667, 0.3333, 0.1049], ["Ga", 0.3333, 0.6667, 0.1049], ["Ga", 0.3333, 0.1667, 0.1049], ["Ga", 0.5, 0.5, 0.1049], ["Ga", 0.6667, 0.8333, 0.1049], ["Ga", 0.5, 0.0, 0.1049], ["Ga", 0.6667, 0.3333, 0.1049], ["Ga", 0.8333, 0.6667, 0.1049], ["Ga", 0.8333, 0.1667, 0.1049], ["N", 0.1667, 0.6667, 0.1179], ["N", 0.3333, 1.0, 0.1179], ["N", 0.1667, 0.1667, 0.1179], ["N", 0.3333, 0.5, 0.1179], ["N", 0.5, 0.8333, 0.1179], ["N", 0.5, 0.3333, 0.1179], ["N", 0.6667, 0.6667, 0.1179], ["N", 0.8333, 1.0, 0.1179], ["N", 0.6667, 0.1667, 0.1179], ["N", 0.8333, 0.5, 0.1179], ["N", 0.0, 0.8333, 0.1179], ["N", 1.0, 0.3333, 0.1179], ["Ga", 0.1667, 0.6667, 0.1574], ["Ga", 0.3333, 1.0, 0.1574], ["Ga", 0.1667, 0.1667, 0.1574], ["Ga", 0.3333, 0.5, 0.1574], ["Ga", 0.5, 0.8333, 0.1574], ["Ga", 0.5, 0.3333, 0.1574], ["Ga", 0.6667, 0.6667, 0.1574], ["Ga", 0.8333, 1.0, 0.1574], ["Ga", 0.6667, 0.1667, 0.1574], ["Ga", 0.8333, 0.5, 0.1574], ["Ga", 0.0, 0.8333, 0.1574], ["Ga", 1.0, 0.3333, 0.1574], ["N", 0.0, 0.5, 0.1703], ["N", 0.1667, 0.8333, 0.1703], ["N", 0.0, 0.0, 0.1703], ["N", 0.1667, 0.3333, 0.1703], ["N", 0.3333, 0.6667, 0.1703], ["N", 0.3333, 0.1667, 0.1703], ["N", 0.5, 0.5, 0.1703], ["N", 0.6667, 0.8333, 0.1703], ["N", 0.5, 0.0, 0.1703], ["N", 0.6667, 0.3333, 0.1703], ["N", 0.8333, 0.6667, 0.1703], ["N", 0.8333, 0.1667, 0.1703], ["Ga", 0.0, 0.5, 0.2099], ["Ga", 0.1667, 0.8333, 0.2099], ["Ga", 0.0, 0.0, 0.2099], ["Ga", 0.1667, 0.3333, 0.2099], ["Ga", 0.3333, 0.6667, 0.2099], ["Ga", 0.3333, 0.1667, 0.2099], ["Ga", 0.5, 0.5, 0.2099], ["Ga", 0.6667, 0.8333, 0.2099], ["Ga", 0.5, 0.0, 0.2099], ["Ga", 0.6667, 0.3333, 0.2099], ["Ga", 0.8333, 0.6667, 0.2099], ["Ga", 0.8333, 0.1667, 0.2099], ["N", 0.1667, 0.6667, 0.2228], ["N", 0.3333, 1.0, 0.2228], ["N", 0.1667, 0.1667, 0.2228], ["N", 0.3333, 0.5, 0.2228], ["N", 0.5, 0.8333, 0.2228], ["N", 0.5, 0.3333, 0.2228], ["N", 0.6667, 0.6667, 0.2228], ["N", 0.8333, 1.0, 0.2228], ["N", 0.6667, 0.1667, 0.2228], ["N", 0.8333, 0.5, 0.2228], ["N", 0.0, 0.8333, 0.2228], ["N", 1.0, 0.3333, 0.2228], ["H", 0.3333, 1.0, 0.2434], ["H", 0.1667, 0.1667, 0.2434], ["H", 0.3333, 0.5, 0.2434], ["H", 0.5, 0.8333, 0.2434], ["H", 0.6667, 0.6667, 0.2434], ["H", 0.6667, 0.1667, 0.2434], ["H", 0.8333, 0.5, 0.2434], ["H", 0.0, 0.8333, 0.2434], ["H", 1.0, 0.3333, 0.2434], ["O", 0.976, 0.9788, 0.9624], ["O", 0.9251, 0.9087, 0.818], ["Mg", 0.1321, 0.6238, 0.8455], ["Mg", 0.6487, 0.2734, 0.745], ["Mg", 0.1316, 0.9758, 0.9457], ["Ba", 0.5469, 0.1442, 0.809], ["Mg", 0.0633, 0.3005, 0.8899], ["O", 0.9922, 0.4959, 0.9629], ["O", 0.029, 0.4312, 0.7578], ["Mg", 0.1723, 0.19, 0.6223], ["Mg", 0.2972, 0.5325, 0.7188], ["Ba", 0.4345, 0.9686, 0.878], ["O", 0.8586, 0.176, 0.8068], ["Ba", 0.5729, 0.8796, 0.7583], ["O", 0.338, 0.1856, 0.6035], ["Mg", 0.1343, 0.2668, 0.6798], ["O", 0.4289, 0.2224, 0.7058], ["Mg", 0.3385, 0.0214, 0.6216], ["Ba", 0.8111, 0.5197, 0.8354], ["O", 0.4986, 0.1702, 0.6474], ["O", 0.9181, 0.3068, 0.9107], ["O", 0.6477, 0.8738, 0.8459], ["O", 0.3124, 0.7895, 0.8388], ["O", 0.876, 0.8459, 0.6491], ["O", 0.0297, 0.5054, 0.8146], ["Mg", 0.7376, 0.2612, 0.8924], ["O", 0.6712, 0.6603, 0.9167], ["O", 0.8028, 0.4731, 0.894], ["O", 0.1191, 0.485, 0.8711], ["O", 0.9457, 0.7085, 0.7586], ["Mg", 0.8393, 0.0012, 0.6249], ["O", 0.4725, 0.7473, 0.9068], ["Ba", 0.6808, 0.3849, 0.682], ["O", 0.5694, 0.1646, 0.9145], ["Ba", 0.4373, 0.3552, 0.8689], ["Ba", 0.0492, 0.216, 0.745], ["O", 0.2556, 0.3774, 0.9066], ["O", 0.7232, 0.6403, 0.7975], ["Mg", 0.9358, 0.058, 0.7966], ["Mg", 0.8393, 0.4819, 0.6186], ["O", 0.0147, 0.0103, 0.6042], ["O", 0.1892, 0.9866, 0.6519], ["Mg", 0.8919, 0.8131, 0.7826], ["Mg", 0.7361, 0.77, 0.8284], ["O", 0.4311, 0.3027, 0.82], ["Ba", 0.8009, 0.1126, 0.6855], ["O", 0.1773, 0.8454, 0.9631], ["O", 0.8233, 0.156, 0.6038], ["O", 0.9821, 0.8178, 0.9183], ["Mg", 0.2861, 0.331, 0.9439], ["Mg", 0.9952, 0.5039, 0.8971], ["Ba", 0.6511, 0.4042, 0.9406], ["Mg", 0.9631, 0.443, 0.7228], ["O", 0.9599, 0.5834, 0.6978], ["O", 0.0995, 0.4063, 0.6977], ["O", 0.9803, 0.1633, 0.8617], ["Mg", 0.2507, 0.1281, 0.815], ["O", 0.4697, 0.4772, 0.9602], ["O", 0.3658, 0.6925, 0.6044], ["Mg", 0.8205, 0.6598, 0.8957], ["Mg", 0.9052, 0.3571, 0.789], ["Mg", 0.0288, 0.8557, 0.6225], ["O", 0.0141, 0.5009, 0.6033], ["O", 0.8515, 0.9456, 0.7629], ["Mg", 0.0329, 0.5036, 0.6715], ["O", 0.4553, 0.5541, 0.6964], ["O", 0.6813, 0.8202, 0.6048], ["Mg", 0.599, 0.7208, 0.8801], ["Mg", 0.985, 0.3145, 0.6219], ["O", 0.1416, 0.1833, 0.7921], ["Ba", 0.8584, 0.7305, 0.7142], ["Mg", 0.1857, 0.5554, 0.9482], ["Mg", 0.7894, 0.09, 0.8444], ["Ba", 0.453, 0.4817, 0.7852], ["O", 0.5113, 0.0853, 0.7574], ["O", 0.2543, 0.971, 0.7964], ["O", 0.365, 0.6775, 0.9634], ["O", 0.3096, 0.386, 0.7414], ["O", 0.6148, 0.5076, 0.6368], ["O", 0.1827, 0.8385, 0.6048], ["Mg", 0.7366, 0.6984, 0.6263], ["Mg", 0.4533, 0.7376, 0.832], ["O", 0.7741, 0.1626, 0.9658], ["Mg", 0.1985, 0.8779, 0.8315], ["O", 0.2832, 0.2839, 0.6559], ["O", 0.8687, 0.3672, 0.6487], ["O", 0.7438, 0.685, 0.8623], ["O", 0.2631, 0.055, 0.8523], ["Ba", 0.183, 0.686, 0.775], ["O", 0.3277, 0.7192, 0.7289], ["O", 0.0441, 0.086, 0.7003], ["Mg", 0.4609, 0.4086, 0.7182], ["O", 0.442, 0.7047, 0.7933], ["O", 0.9971, 0.1621, 0.6485], ["O", 0.1395, 0.354, 0.9621], ["O", 0.655, 0.987, 0.6459], ["O", 0.4224, 0.5805, 0.858], ["Ba", 0.5378, 0.9572, 0.9442], ["O", 0.2038, 0.6418, 0.6545], ["O", 0.7769, 0.2768, 0.7173], ["O", 0.4945, 0.0053, 0.6031], ["O", 0.164, 0.3439, 0.6047], ["O", 0.1435, 0.6378, 0.9185], ["O", 0.6439, 0.4644, 0.7368], ["O", 0.8709, 0.6701, 0.605], ["Ba", 0.1332, 0.3528, 0.8272], ["Mg", 0.5206, 0.6609, 0.9399], ["Mg", 0.5358, 0.864, 0.6168], ["Ba", 0.0093, 0.9476, 0.8686], ["Ba", 0.308, 0.8263, 0.6879], ["Mg", 0.6564, 0.1537, 0.6251], ["O", 0.6662, 0.8209, 0.9616], ["Ba", 0.3962, 0.5402, 0.6478], ["Mg", 0.8241, 0.8019, 0.9441], ["Mg", 0.768, 0.5405, 0.7688], ["Mg", 0.0297, 0.0039, 0.6658], ["Mg", 0.3454, 0.1617, 0.6705], ["Mg", 0.3046, 0.5771, 0.8901], ["O", 0.2947, 0.1644, 0.9587], ["O", 0.8418, 0.6491, 0.963], ["O", 0.6746, 0.1707, 0.8574], ["Ba", 0.2857, 0.0781, 0.7494], ["Mg", 0.0273, 0.6886, 0.9428], ["O", 0.7347, 0.3619, 0.782], ["Mg", 0.5139, 0.3191, 0.6225], ["Mg", 0.9412, 0.3001, 0.9488], ["O", 0.6728, 0.3247, 0.6029], ["O", 0.0363, 0.7269, 0.851], ["Mg", 0.1866, 0.6666, 0.6167]]}, "structure_after_r2scan": {"lattice_angstrom": [[9.567, 5.524, 0.0], [-9.567, 5.524, 0.0], [0.0, 0.0, 49.496]], "sites_fractional": [["Ga", 0.0071, 0.5, 0.5661], ["Ga", 0.1727, 0.8362, 0.5674], ["Ga", 0.0058, 0.0043, 0.5673], ["Ga", 0.1673, 0.3353, 0.5682], ["Ga", 0.3449, 0.6731, 0.5679], ["Ga", 0.333, 0.1687, 0.5667], ["Ga", 0.5042, 0.5014, 0.5601], ["Ga", 0.6751, 0.8345, 0.5672], ["Ga", 0.5023, 0.0038, 0.5664], ["Ga", 0.6722, 0.3318, 0.5661], ["Ga", 0.8453, 0.6679, 0.5677], ["Ga", 0.8342, 0.1656, 0.5667], ["N", 0.1751, 0.6698, 0.5543], ["N", 0.3357, 0.0034, 0.5536], ["N", 0.17, 0.1714, 0.5536], ["N", 0.3371, 0.5027, 0.5542], ["N", 0.5093, 0.8378, 0.554], ["N", 0.5042, 0.334, 0.5537], ["N", 0.6751, 0.6669, 0.5543], ["N", 0.8379, 0.0002, 0.5537], ["N", 0.669, 0.1665, 0.5529], ["N", 0.8387, 0.5006, 0.5537], ["N", 0.0058, 0.8361, 0.5541], ["N", 0.002, 0.3325, 0.5533], ["Ga", 0.1678, 0.6675, 0.5149], ["Ga", 0.3333, 1.0, 0.5145], ["Ga", 0.1665, 0.1672, 0.5147], ["Ga", 0.3312, 0.5001, 0.5142], ["Ga", 0.5013, 0.8342, 0.5148], ["Ga", 0.5003, 0.3313, 0.5137], ["Ga", 0.67, 0.6689, 0.514], ["Ga", 0.8344, 0.0006, 0.5147], ["Ga", 0.6671, 0.1661, 0.5142], ["Ga", 0.8343, 0.5003, 0.5146], ["Ga", 0.0013, 0.8343, 0.5149], ["Ga", 0.9999, 0.3328, 0.5145], ["N", 0.0, 0.5, 0.5015], ["N", 0.1667, 0.8333, 0.5015], ["N", 0.0, 0.0, 0.5015], ["N", 0.1667, 0.3333, 0.5015], ["N", 0.3333, 0.6667, 0.5015], ["N", 0.3333, 0.1667, 0.5015], ["N", 0.5, 0.5, 0.5015], ["N", 0.6667, 0.8333, 0.5015], ["N", 0.5, 0.0, 0.5015], ["N", 0.6667, 0.3333, 0.5015], ["N", 0.8333, 0.6667, 0.5015], ["N", 0.8333, 0.1667, 0.5015], ["Ga", 0.0, 0.5, 0.4619], ["Ga", 0.1667, 0.8333, 0.4619], ["Ga", 0.0, 0.0, 0.4619], ["Ga", 0.1667, 0.3333, 0.4619], ["Ga", 0.3333, 0.6667, 0.4619], ["Ga", 0.3333, 0.1667, 0.4619], ["Ga", 0.5, 0.5, 0.4619], ["Ga", 0.6667, 0.8333, 0.4619], ["Ga", 0.5, 0.0, 0.4619], ["Ga", 0.6667, 0.3333, 0.4619], ["Ga", 0.8333, 0.6667, 0.4619], ["Ga", 0.8333, 0.1667, 0.4619], ["N", 0.1667, 0.6667, 0.449], ["N", 0.3333, 1.0, 0.449], ["N", 0.1667, 0.1667, 0.449], ["N", 0.3333, 0.5, 0.449], ["N", 0.5, 0.8333, 0.449], ["N", 0.5, 0.3333, 0.449], ["N", 0.6667, 0.6667, 0.449], ["N", 0.8333, 1.0, 0.449], ["N", 0.6667, 0.1667, 0.449], ["N", 0.8333, 0.5, 0.449], ["N", 0.0, 0.8333, 0.449], ["N", 1.0, 0.3333, 0.449], ["Ga", 0.1667, 0.6667, 0.4094], ["Ga", 0.3333, 1.0, 0.4094], ["Ga", 0.1667, 0.1667, 0.4094], ["Ga", 0.3333, 0.5, 0.4094], ["Ga", 0.5, 0.8333, 0.4094], ["Ga", 0.5, 0.3333, 0.4094], ["Ga", 0.6667, 0.6667, 0.4094], ["Ga", 0.8333, 1.0, 0.4094], ["Ga", 0.6667, 0.1667, 0.4094], ["Ga", 0.8333, 0.5, 0.4094], ["Ga", 0.0, 0.8333, 0.4094], ["Ga", 1.0, 0.3333, 0.4094], ["N", 0.0, 0.5, 0.3965], ["N", 0.1667, 0.8333, 0.3965], ["N", 0.0, 0.0, 0.3965], ["N", 0.1667, 0.3333, 0.3965], ["N", 0.3333, 0.6667, 0.3965], ["N", 0.3333, 0.1667, 0.3965], ["N", 0.5, 0.5, 0.3965], ["N", 0.6667, 0.8333, 0.3965], ["N", 0.5, 0.0, 0.3965], ["N", 0.6667, 0.3333, 0.3965], ["N", 0.8333, 0.6667, 0.3965], ["N", 0.8333, 0.1667, 0.3965], ["Ga", 0.0, 0.5, 0.357], ["Ga", 0.1667, 0.8333, 0.357], ["Ga", 0.0, 0.0, 0.357], ["Ga", 0.1667, 0.3333, 0.357], ["Ga", 0.3333, 0.6667, 0.357], ["Ga", 0.3333, 0.1667, 0.357], ["Ga", 0.5, 0.5, 0.357], ["Ga", 0.6667, 0.8333, 0.357], ["Ga", 0.5, 0.0, 0.357], ["Ga", 0.6667, 0.3333, 0.357], ["Ga", 0.8333, 0.6667, 0.357], ["Ga", 0.8333, 0.1667, 0.357], ["N", 0.1667, 0.6667, 0.344], ["N", 0.3333, 1.0, 0.344], ["N", 0.1667, 0.1667, 0.344], ["N", 0.3333, 0.5, 0.344], ["N", 0.5, 0.8333, 0.344], ["N", 0.5, 0.3333, 0.344], ["N", 0.6667, 0.6667, 0.344], ["N", 0.8333, 1.0, 0.344], ["N", 0.6667, 0.1667, 0.344], ["N", 0.8333, 0.5, 0.344], ["N", 0.0, 0.8333, 0.344], ["N", 1.0, 0.3333, 0.344], ["H", 0.3333, 1.0, 0.3234], ["H", 0.1667, 0.1667, 0.3234], ["H", 0.3333, 0.5, 0.3234], ["H", 0.5, 0.8333, 0.3234], ["H", 0.6667, 0.6667, 0.3234], ["H", 0.6667, 0.1667, 0.3234], ["H", 0.8333, 0.5, 0.3234], ["H", 0.0, 0.8333, 0.3234], ["H", 1.0, 0.3333, 0.3234], ["Ga", 0.9961, 0.4984, 0.9996], ["Ga", 0.1618, 0.8311, 0.9991], ["Ga", 0.9919, 0.9975, 0.9985], ["Ga", 0.1561, 0.3333, 0.9993], ["Ga", 0.3336, 0.6661, 0.9992], ["Ga", 0.3207, 0.1652, 0.9957], ["Ga", 0.4919, 0.5002, 0.9973], ["Ga", 0.6677, 0.8316, 0.998], ["Ga", 0.4926, 0.9982, 0.0098], ["Ga", 0.663, 0.3321, 0.0087], ["Ga", 0.8323, 0.666, 0.9991], ["Ga", 0.8225, 0.1603, 0.0004], ["N", 0.1655, 0.6661, 0.0126], ["N", 0.3274, 0.0036, 0.0126], ["N", 0.1604, 0.1669, 0.012], ["N", 0.3279, 0.4971, 0.013], ["N", 0.5003, 0.834, 0.0131], ["N", 0.4924, 0.3299, 0.0111], ["N", 0.6615, 0.6619, 0.0121], ["N", 0.8274, 0.9976, 0.0132], ["N", 0.6598, 0.1647, 0.0159], ["N", 0.8308, 0.4987, 0.0138], ["N", 0.9969, 0.8323, 0.0132], ["N", 0.99, 0.3297, 0.0134], ["Ga", 0.167, 0.6668, 0.0518], ["Ga", 0.3287, 0.0007, 0.0528], ["Ga", 0.1647, 0.1666, 0.0513], ["Ga", 0.3322, 0.499, 0.0518], ["Ga", 0.5006, 0.83, 0.053], ["Ga", 0.4952, 0.3331, 0.0522], ["Ga", 0.6661, 0.6658, 0.0514], ["Ga", 0.8331, 0.9991, 0.052], ["Ga", 0.6685, 0.1668, 0.055], ["Ga", 0.8363, 0.5031, 0.0533], ["Ga", 0.9993, 0.8337, 0.0519], ["Ga", 0.9997, 0.3333, 0.0522], ["N", 0.0, 0.5, 0.0654], ["N", 0.1667, 0.8333, 0.0654], ["N", 0.0, 0.0, 0.0654], ["N", 0.1667, 0.3333, 0.0654], ["N", 0.3333, 0.6667, 0.0654], ["N", 0.3333, 0.1667, 0.0654], ["N", 0.5, 0.5, 0.0654], ["N", 0.6667, 0.8333, 0.0654], ["N", 0.5, 0.0, 0.0654], ["N", 0.6667, 0.3333, 0.0654], ["N", 0.8333, 0.6667, 0.0654], ["N", 0.8333, 0.1667, 0.0654], ["Ga", 0.0, 0.5, 0.1049], ["Ga", 0.1667, 0.8333, 0.1049], ["Ga", 0.0, 0.0, 0.1049], ["Ga", 0.1667, 0.3333, 0.1049], ["Ga", 0.3333, 0.6667, 0.1049], ["Ga", 0.3333, 0.1667, 0.1049], ["Ga", 0.5, 0.5, 0.1049], ["Ga", 0.6667, 0.8333, 0.1049], ["Ga", 0.5, 0.0, 0.1049], ["Ga", 0.6667, 0.3333, 0.1049], ["Ga", 0.8333, 0.6667, 0.1049], ["Ga", 0.8333, 0.1667, 0.1049], ["N", 0.1667, 0.6667, 0.1179], ["N", 0.3333, 1.0, 0.1179], ["N", 0.1667, 0.1667, 0.1179], ["N", 0.3333, 0.5, 0.1179], ["N", 0.5, 0.8333, 0.1179], ["N", 0.5, 0.3333, 0.1179], ["N", 0.6667, 0.6667, 0.1179], ["N", 0.8333, 1.0, 0.1179], ["N", 0.6667, 0.1667, 0.1179], ["N", 0.8333, 0.5, 0.1179], ["N", 0.0, 0.8333, 0.1179], ["N", 1.0, 0.3333, 0.1179], ["Ga", 0.1667, 0.6667, 0.1574], ["Ga", 0.3333, 1.0, 0.1574], ["Ga", 0.1667, 0.1667, 0.1574], ["Ga", 0.3333, 0.5, 0.1574], ["Ga", 0.5, 0.8333, 0.1574], ["Ga", 0.5, 0.3333, 0.1574], ["Ga", 0.6667, 0.6667, 0.1574], ["Ga", 0.8333, 1.0, 0.1574], ["Ga", 0.6667, 0.1667, 0.1574], ["Ga", 0.8333, 0.5, 0.1574], ["Ga", 0.0, 0.8333, 0.1574], ["Ga", 1.0, 0.3333, 0.1574], ["N", 0.0, 0.5, 0.1703], ["N", 0.1667, 0.8333, 0.1703], ["N", 0.0, 0.0, 0.1703], ["N", 0.1667, 0.3333, 0.1703], ["N", 0.3333, 0.6667, 0.1703], ["N", 0.3333, 0.1667, 0.1703], ["N", 0.5, 0.5, 0.1703], ["N", 0.6667, 0.8333, 0.1703], ["N", 0.5, 0.0, 0.1703], ["N", 0.6667, 0.3333, 0.1703], ["N", 0.8333, 0.6667, 0.1703], ["N", 0.8333, 0.1667, 0.1703], ["Ga", 0.0, 0.5, 0.2099], ["Ga", 0.1667, 0.8333, 0.2099], ["Ga", 0.0, 0.0, 0.2099], ["Ga", 0.1667, 0.3333, 0.2099], ["Ga", 0.3333, 0.6667, 0.2099], ["Ga", 0.3333, 0.1667, 0.2099], ["Ga", 0.5, 0.5, 0.2099], ["Ga", 0.6667, 0.8333, 0.2099], ["Ga", 0.5, 0.0, 0.2099], ["Ga", 0.6667, 0.3333, 0.2099], ["Ga", 0.8333, 0.6667, 0.2099], ["Ga", 0.8333, 0.1667, 0.2099], ["N", 0.1667, 0.6667, 0.2228], ["N", 0.3333, 1.0, 0.2228], ["N", 0.1667, 0.1667, 0.2228], ["N", 0.3333, 0.5, 0.2228], ["N", 0.5, 0.8333, 0.2228], ["N", 0.5, 0.3333, 0.2228], ["N", 0.6667, 0.6667, 0.2228], ["N", 0.8333, 1.0, 0.2228], ["N", 0.6667, 0.1667, 0.2228], ["N", 0.8333, 0.5, 0.2228], ["N", 0.0, 0.8333, 0.2228], ["N", 1.0, 0.3333, 0.2228], ["H", 0.3333, 1.0, 0.2434], ["H", 0.1667, 0.1667, 0.2434], ["H", 0.3333, 0.5, 0.2434], ["H", 0.5, 0.8333, 0.2434], ["H", 0.6667, 0.6667, 0.2434], ["H", 0.6667, 0.1667, 0.2434], ["H", 0.8333, 0.5, 0.2434], ["H", 0.0, 0.8333, 0.2434], ["H", 1.0, 0.3333, 0.2434], ["O", 0.9735, 0.9772, 0.9625], ["O", 0.9213, 0.9093, 0.8182], ["Mg", 0.1303, 0.6291, 0.8455], ["Mg", 0.653, 0.2746, 0.7449], ["Mg", 0.1288, 0.9756, 0.9456], ["Ba", 0.5476, 0.1417, 0.8083], ["Mg", 0.0664, 0.309, 0.8906], ["O", 0.9958, 0.4985, 0.9627], ["O", 0.0288, 0.4309, 0.758], ["Mg", 0.1714, 0.1895, 0.6229], ["Mg", 0.3028, 0.5367, 0.7193], ["Ba", 0.4289, 0.9858, 0.8776], ["O", 0.8592, 0.1794, 0.8076], ["Ba", 0.5676, 0.8787, 0.7566], ["O", 0.3359, 0.1836, 0.6036], ["Mg", 0.1306, 0.2622, 0.6802], ["O", 0.4298, 0.2266, 0.706], ["Mg", 0.339, 0.0211, 0.6226], ["Ba", 0.806, 0.5137, 0.835], ["O", 0.4981, 0.1725, 0.6473], ["O", 0.9191, 0.3127, 0.911], ["O", 0.6501, 0.8783, 0.8467], ["O", 0.3112, 0.7978, 0.8396], ["O", 0.8727, 0.8427, 0.649], ["O", 0.0301, 0.5094, 0.8146], ["Mg", 0.7376, 0.2644, 0.8929], ["O", 0.6694, 0.6589, 0.9168], ["O", 0.8019, 0.4759, 0.894], ["O", 0.1171, 0.4899, 0.8709], ["O", 0.9474, 0.713, 0.7581], ["Mg", 0.8378, 0.0015, 0.6251], ["O", 0.4754, 0.7558, 0.9074], ["Ba", 0.6805, 0.3858, 0.6821], ["O", 0.5704, 0.1706, 0.9153], ["Ba", 0.4553, 0.3867, 0.8682], ["Ba", 0.0527, 0.2188, 0.7456], ["O", 0.2583, 0.398, 0.9087], ["O", 0.7237, 0.6403, 0.7973], ["Mg", 0.9331, 0.0595, 0.7969], ["Mg", 0.8409, 0.4813, 0.6185], ["O", 0.0137, 0.0095, 0.6042], ["O", 0.186, 0.9863, 0.652], ["Mg", 0.891, 0.815, 0.7827], ["Mg", 0.733, 0.7696, 0.8284], ["O", 0.4372, 0.311, 0.8209], ["Ba", 0.7936, 0.1018, 0.687], ["O", 0.1772, 0.8475, 0.963], ["O", 0.8235, 0.1569, 0.6034], ["O", 0.9813, 0.8179, 0.9182], ["Mg", 0.2855, 0.3333, 0.9444], ["Mg", 0.9944, 0.5086, 0.8969], ["Ba", 0.6482, 0.4093, 0.9397], ["Mg", 0.9654, 0.4451, 0.723], ["O", 0.9698, 0.5903, 0.6975], ["O", 0.1027, 0.4065, 0.6976], ["O", 0.9805, 0.1683, 0.8629], ["Mg", 0.2556, 0.1372, 0.8158], ["O", 0.4682, 0.478, 0.9606], ["O", 0.3655, 0.693, 0.6047], ["Mg", 0.8183, 0.6613, 0.8948], ["Mg", 0.9058, 0.3585, 0.7892], ["Mg", 0.0268, 0.855, 0.6227], ["O", 0.0146, 0.5007, 0.6032], ["O", 0.8491, 0.946, 0.7626], ["Mg", 0.0284, 0.4934, 0.6711], ["O", 0.4709, 0.566, 0.6984], ["O", 0.6811, 0.8218, 0.6045], ["Mg", 0.5974, 0.7311, 0.8798], ["Mg", 0.9838, 0.3119, 0.6221], ["O", 0.1405, 0.1854, 0.7928], ["Ba", 0.8423, 0.7309, 0.7157], ["Mg", 0.1862, 0.5492, 0.9468], ["Mg", 0.7898, 0.0953, 0.8453], ["Ba", 0.4544, 0.4888, 0.7857], ["O", 0.5146, 0.0866, 0.7568], ["O", 0.2595, 0.9802, 0.7969], ["O", 0.3621, 0.6752, 0.9631], ["O", 0.313, 0.3886, 0.7418], ["O", 0.6063, 0.5081, 0.636], ["O", 0.1819, 0.8386, 0.6049], ["Mg", 0.7333, 0.6974, 0.6259], ["Mg", 0.4531, 0.7478, 0.8324], ["O", 0.7718, 0.1637, 0.966], ["Mg", 0.1938, 0.8822, 0.8314], ["O", 0.2825, 0.2854, 0.6565], ["O", 0.8651, 0.3639, 0.6482], ["O", 0.7269, 0.6726, 0.8619], ["O", 0.2568, 0.0573, 0.8527], ["Ba", 0.184, 0.6881, 0.7757], ["O", 0.32, 0.7168, 0.7295], ["O", 0.0395, 0.0808, 0.7008], ["Mg", 0.4654, 0.4119, 0.719], ["O", 0.4424, 0.7115, 0.7938], ["O", 0.9949, 0.1594, 0.6488], ["O", 0.1359, 0.3503, 0.9625], ["O", 0.6609, 0.9908, 0.6455], ["O", 0.419, 0.5908, 0.8582], ["Ba", 0.5332, 0.9542, 0.9432], ["O", 0.1971, 0.6398, 0.6549], ["O", 0.7803, 0.2805, 0.7164], ["O", 0.4949, 0.0059, 0.6033], ["O", 0.1606, 0.3403, 0.6046], ["O", 0.1471, 0.6401, 0.9181], ["O", 0.6512, 0.4685, 0.7363], ["O", 0.8692, 0.6689, 0.6049], ["Ba", 0.1327, 0.3557, 0.8277], ["Mg", 0.5188, 0.6606, 0.9397], ["Mg", 0.5356, 0.8646, 0.6176], ["Ba", 0.0045, 0.9498, 0.8685], ["Ba", 0.2334, 0.8, 0.6921], ["Mg", 0.6581, 0.156, 0.6257], ["O", 0.665, 0.8196, 0.9616], ["Ba", 0.397, 0.546, 0.6508], ["Mg", 0.8224, 0.8002, 0.9439], ["Mg", 0.771, 0.5416, 0.7688], ["Mg", 0.0245, 0.0002, 0.6661], ["Mg", 0.3459, 0.1628, 0.6709], ["Mg", 0.3021, 0.5915, 0.8906], ["O", 0.2923, 0.1646, 0.9587], ["O", 0.8427, 0.6495, 0.963], ["O", 0.674, 0.1764, 0.8577], ["Ba", 0.2873, 0.0821, 0.7498], ["Mg", 0.0299, 0.6895, 0.9425], ["O", 0.7356, 0.3623, 0.7819], ["Mg", 0.5115, 0.3196, 0.6225], ["Mg", 0.9384, 0.3011, 0.949], ["O", 0.6722, 0.3263, 0.6029], ["O", 0.0303, 0.7288, 0.8509], ["Mg", 0.1865, 0.6667, 0.6172]]}, "definitions": "The barrier for holes is the channel's valence edge less the insulator's, and that for electrons is the insulator's conduction edge less the channel's. By our own rule, the glass's valence edge passes over one filled level for every 20 anions, which in oxides usually puts it 0.2 to 0.7 eV under the highest, and with nitrogen can put it further. Its conduction edge passes over up to as many empty levels that are spread over fewer than ten atoms.", "run_times": ["r²SCAN and HSE06 on the channel's crystal (4 atoms): 11 s on 16 vCPUs (Intel Xeon).", "melt, quench and vibrations of the glass with PET-MAD, 6 runs (114 atoms): 1,290 to 1,494 s each on 4 vCPUs (Intel Xeon).", "r²SCAN relaxation of the glass in the DFT code, 6 runs (114 atoms): 246 to 1,101 s each on 16 vCPUs (Intel Xeon).", "levels of the glass in the DFT code, once with HSE06 and twice with dielectric-dependent PBE0, 6 runs (114 atoms): 448 to 761 s each on 16 vCPUs (Intel Xeon).", "melt and quench of the insulator on the channel with PET-MAD, 10 runs (297 atoms): 540 to 1,644 s each on 16 vCPUs (AMD EPYC, Intel Xeon).", "r²SCAN relaxation of the stack in the DFT code, 10 runs (387 atoms): 394 to 1,120 s each on 16 vCPUs (Intel Xeon)."]}